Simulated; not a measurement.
{"formula": "Sr2Zn3Al", "space_group": "Cm", "property": "orbital make-up of the electronic states", "method": {"name": "r²SCAN, with Löwdin's projections of the states", "program": "our DFT code", "known_error": "In our tests on 61 crystals, our DFT code and VASP agreed within 0.05 eV on a centre and 1 point on a share nine times in ten, but another choice of orbitals often changes a share by 10 to 60% of itself, and typically moves a centre by 0.1 eV, or by 0.3 for an early metal's d and 0.7 for a metal's p."}, "notes": ["Our DFT code projects the states on free atoms' orbitals, made orthogonal by Löwdin's method, and our own script averages over energy, so counts and shares are approximate.", "A shell's centre is the mean energy of the middle 80% of its filled states, over all its element's atoms, and its marks are the means around their 10% and 90% points. Its count includes its share of the bonds, so a formally empty shell has one too.", "In our tests against measurement (in arXiv:1505.05245 and arXiv:2007.11150), r²SCAN put the d states of Zn and Cd 1.6 to 3.2 eV too high.", "Energies are from the Fermi level, and states are counted down to −17 eV. A shell may have gaps between its marks, so its centre is a mean and needn't be a level. Weight in a distant band can pull a mark far out, and the centre too.", "Densities of states are of both spins, and are converged to about 5%, except beside narrow peaks and in dips. Those at the Fermi level are averaged over about 0.1 eV, so beside a steep edge they take in its tail.", "The rest of the states lies in shells that aren't named, such as most elements' outer s, or in no orbital, as between the atoms. Most metals' empty p shells aren't projected on, so their neighbours' counts and shares take in part of that weight.", "The empty d shell of Sr is projected on for the shares, and not for the counts.", "The d shell of Sr is wide enough to take in part of the neighbours' states, so its weight at the Fermi level can be too high."], "structure": {"cell": {"a": 10.983, "b": 4.66, "c": 7.794, "beta": 133.59}, "sites": [["Sr", "2a", 0, 0, 0], ["Sr", "2a", 0.0957, 0, 0.6065], ["Zn", "2a", 0.3772, 0, 0.5784], ["Zn", "2a", 0.3882, 0, 0.1979], ["Zn", "2a", 0.7181, 0, 0.0448], ["Al", "2a", 0.7117, 0, 0.4021]], "relaxed_in": "r²SCAN", "starting_structure": "a calculated one from the Alexandria database"}, "values": {"filled_shells": {"Zn 3d": {"electrons_per_atom": 10.0, "centre_eV": -7.25, "lower_mark_eV": -7.5, "upper_mark_eV": -7.0}, "Al 3p": {"electrons_per_atom": 3.5, "centre_eV": -1.73, "lower_mark_eV": -4.9, "upper_mark_eV": -0.4}}, "states_at_the_fermi_level_per_eV_per_atom": 0.46, "mean_states_per_eV_per_atom_in_ranges_from_the_fermi_level": {"−1.5 to 0 eV": 0.52, "−0.3 to 0 eV": 0.54, "0 to 0.3 eV": 0.46, "0 to 1.5 eV": 0.44}, "shares_at_the_fermi_level_percent": {"Sr 4d": 47, "Al 3p": 17, "Zn 3d": 1, "the rest": 36}, "states_at_the_fermi_level_per_eV_per_atom_of_its_element": {"Sr 4d": 0.64, "Zn 3d": 0.006, "Al 3p": 0.45}}, "ground_state": {"method": "r²SCAN", "program": "our DFT code", "energy_above_hull_meV_per_atom": 8, "magnetic_order": "none"}, "notes_on_the_results": {"notes": ["Within 1.5 eV of the Fermi level the density of states, per eV and atom and averaged over about 0.1 eV, is highest (0.72) at −0.60 eV. It stays above half of that from −1.38 to +0.72 eV. Within 1.5 eV of the Fermi level it is lowest (0.21) at +1.00 eV."]}, "run_times": {"this_property": ["Our DFT code, r²SCAN single point with density of states, 2 runs (6 atoms, 9×9×9 k-mesh, 16×16×16 k-mesh for the density of states): 66 to 80 s each on 16 vCPUs (AMD EPYC).", "Of these, the runs added for the analysis of the shells (methods run: r²SCAN) used 18 vCPU-minutes.", "Of these, the runs added for the analysis of the Fermi level (methods run: r²SCAN) used 21 vCPU-minutes.", "A calculation may also rest on runs that weren't added for it."]}}